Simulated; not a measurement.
{"formula": "YTe", "space_group": "Fm-3m", "property": "orbital make-up of the electronic states", "method": {"name": "r²SCAN+rVV10, with Löwdin's projections of the states", "program": "our DFT code", "known_error": "In our tests on 61 crystals, our DFT code and VASP agreed within 0.05 eV on a centre and 1 point on a share nine times in ten, but another choice of orbitals often changes a share by 10 to 60% of itself, and typically moves a centre by 0.1 eV, or by 0.3 for an early metal's d and 0.7 for a metal's p."}, "notes": ["Our DFT code projects the states on free atoms' orbitals, made orthogonal by Löwdin's method, and our own script averages over energy, so counts and shares are approximate.", "A shell's centre is the mean energy of the middle 80% of its filled states, over all its element's atoms, and its marks are the means around their 10% and 90% points. Its count includes its share of the bonds, so a formally empty shell has one too.", "Energies are from the Fermi level, and states are counted down to −17 eV. A shell may have gaps between its marks, so its centre is a mean and needn't be a level. Weight in a distant band can pull a mark far out, and the centre too.", "Densities of states are of both spins, and are converged to about 5%, except beside narrow peaks and in dips. Those at the Fermi level are averaged over about 0.1 eV, so beside a steep edge they take in its tail.", "The rest of the states lies in shells that aren't named, such as most elements' outer s, or in no orbital, as between the atoms. Most metals' empty p shells aren't projected on, so their neighbours' counts and shares take in part of that weight.", "The d shell of Y is wide enough to take in part of the neighbours' states, so its weight in the filled states and at the Fermi level can be too high.", "These states are calculated without spin–orbit coupling, which would split Te 5p.", "The remaining notes are on the crystal's structure and ground state.", "A real form can lie above another if it is made at high pressure or temperature. DFT can also misrank two forms, as r²SCAN puts rutile above anatase, and hcp Co above bcc."], "caution": "The crystal's structure or ground state is in some doubt; see the notes after the results.", "values": {"filled_shells": {"Y 4d": {"electrons_per_atom": 2.3, "centre_eV": null, "lower_mark_eV": null, "upper_mark_eV": -0.3}, "Te 5s": {"electrons_per_atom": 1.6, "centre_eV": -13.04, "lower_mark_eV": -13.4, "upper_mark_eV": -12.8}, "Te 5p": {"electrons_per_atom": 4.5, "centre_eV": -4.73, "lower_mark_eV": -6.0, "upper_mark_eV": -3.7}}, "states_at_the_fermi_level_per_eV_per_atom": 0.56, "mean_states_per_eV_per_atom_in_ranges_from_the_fermi_level": {"−1.5 to 0 eV": 0.31, "−0.3 to 0 eV": 0.52, "0 to 0.3 eV": 0.61, "0 to 1.5 eV": 0.95}, "shares_at_the_fermi_level_percent": {"Y 4d": 83, "Te 5p": 7, "Te 5s": 1, "the rest": 9}, "states_at_the_fermi_level_per_eV_per_atom_of_its_element": {"Y 4d": 0.93, "Te 5s": 0.01, "Te 5p": 0.082}}, "structure": {"cell": {"a": 6.138}, "sites": [["Y", "4a", 0, 0, 0], ["Te", "4b", 0.5, 0.5, 0.5]], "relaxed_in": "r²SCAN+rVV10", "starting_structure": "a measured one from the Crystallography Open Database"}, "ground_state": {"method": "r²SCAN+rVV10", "program": "our DFT code", "energy_above_hull_meV_per_atom": 35, "magnetic_order": "none"}, "notes_on_the_results": {"notes": ["Part of Y 4d lies far down, among the s bands, which pull its lower mark down to −9.3 eV, and can pull its centre too, which comes out at −3.38 eV, so neither is given as a value.", "Within 1.5 eV of the Fermi level the density of states, per eV and atom and averaged over about 0.1 eV, is highest (1.64) at the upper end of that range. Within 1.5 eV of the Fermi level it is lowest (0.12) at the lower end of that range.", "The remaining notes are on the crystal's structure and ground state.", "The crystal lies 35 meV per atom above another structure of this formula, one built by analogy with a form of ScTe, in space group P6_3/mmc."]}, "run_times": {"this_property": ["Our DFT code, r²SCAN+rVV10 single point with density of states (2 atoms, 10×10×10 k-mesh, 19×19×19 k-mesh for the density of states): 7 s on 4 vCPUs (AMD EPYC)."]}}